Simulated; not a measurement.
{"formula": "Ce2Si2O7", "space_group": "P2_1/c", "property": "electric field gradients and quadrupole couplings", "method": {"name": "r²SCAN+U (U = 1 eV on Ce)", "program": "dft", "known_error": "In our tests on 74 crystals, none a known magnet or with a U, 83 quadrupole couplings lay typically 10% from the measured ones, but small ones can be far off, and in four salts with nearly degenerate d orbitals Fe's Mössbauer splittings were mostly 1.6 to 3 times too large."}, "notes": ["The gradients are for atoms at rest. Vzz is the tensor's principal value of largest size. A coupling is the size of eQVzz/h, for the isotope's tabulated quadrupole moment Q (Stone, IAEA, INDC(NDS)-0833, 2021). A site's number counts its element's sites in the structure's order.", "Spin–orbit coupling is left out, which can move the gradients at and beside Ce. In our tests it moved some heavy elements' by next to nothing, and Bi's in Bi₂Se₃ by over half.", "The gradients are those of the magnetic state, whose order, uneven filling of the orbitals or slight distortion can give a site a gradient or an asymmetry that the structure's symmetry forbids. Where it makes a site's atoms differ, the largest is given. An NQR line leaves out the hyperfine field of that order, which would split it.", "The remaining notes are on the crystal's structure and ground state.", "A real form can lie above another if it is made at high pressure or temperature. DFT can also misrank two forms, as r²SCAN puts rutile above anatase, and hcp Co above bcc.", "In our tests on UO₂, CeO₂ and CeF₃, the gap in r²SCAN+U was about 1 to 3 eV too narrow (against the measured gaps in Chen and Kaltsoyannis, J. Phys. Chem. C 126, 11426, 2022; Lukens et al., Chemical Science, 2023; and Itoh et al., Journal of Luminescence, 2009).", "r²SCAN+U can choose the wrong magnetic order, or give one to a crystal that really has none."], "caution": "Some of these results are doubtful; see the notes after them.", "structure": {"cell": {"a": 5.443, "b": 8.719, "c": 14.157, "beta": 112.32}, "sites": [["Ce", "4e", 0.014, 0.1933, 0.2671], ["Ce", "4e", 0.3319, 0.1073, 0.5895], ["Si", "4e", 0.2532, 0.747, 0.0258], ["Si", "4e", 0.4485, 0.5049, 0.6796], ["O", "4e", 0.0847, 0.6451, 0.079], ["O", "4e", 0.0694, 0.7416, 0.9058], ["O", "4e", 0.2665, 0.0861, 0.7591], ["O", "4e", 0.2691, 0.5269, 0.7488], ["O", "4e", 0.2968, 0.5776, 0.5667], ["O", "4e", 0.4667, 0.156, 0.4465], ["O", "4e", 0.4766, 0.6725, 0.327]], "relaxed_in": "r²SCAN+U (U = 1 eV on Ce)", "starting_structure": "a measured one from the Crystallography Open Database"}, "values": {"sites": {"Ce1": {"Vzz_1e21_V_per_m2": null}, "Ce2": {"Vzz_1e21_V_per_m2": null}, "Si1": {"Vzz_1e21_V_per_m2": 1.37, "asymmetry": 0.99}, "Si2": {"Vzz_1e21_V_per_m2": -0.84, "asymmetry": 0.27}, "O1": {"Vzz_1e21_V_per_m2": 3.26, "asymmetry": 0.38, "Vzz_axis": "towards a neighbouring Si", "isotope": "17O", "quadrupole_coupling_size_MHz": 2.02, "highest_NQR_line_MHz": 0.59}, "O2": {"Vzz_1e21_V_per_m2": 3.59, "asymmetry": 0.23, "Vzz_axis": "towards a neighbouring Si", "isotope": "17O", "quadrupole_coupling_size_MHz": 2.22, "highest_NQR_line_MHz": 0.659}, "O3": {"Vzz_1e21_V_per_m2": 2.97, "asymmetry": 0.22, "Vzz_axis": "towards a neighbouring Si", "isotope": "17O", "quadrupole_coupling_size_MHz": 1.84, "highest_NQR_line_MHz": 0.547}, "O4": {"Vzz_1e21_V_per_m2": 3.74, "asymmetry": 0.13, "Vzz_axis": "towards a neighbouring Si", "isotope": "17O", "quadrupole_coupling_size_MHz": 2.31, "highest_NQR_line_MHz": 0.692}, "O5": {"Vzz_1e21_V_per_m2": 7.52, "asymmetry": 0.43, "Vzz_axis": "at 22° to its shortest bond (to Si)", "isotope": "17O", "quadrupole_coupling_size_MHz": 4.66, "highest_NQR_line_MHz": 1.35}, "O6": {"Vzz_1e21_V_per_m2": 3.64, "asymmetry": 0.12, "Vzz_axis": "towards a neighbouring Si", "isotope": "17O", "quadrupole_coupling_size_MHz": 2.25, "highest_NQR_line_MHz": 0.673}, "O7": {"Vzz_1e21_V_per_m2": 3.87, "asymmetry": 0.33, "Vzz_axis": "towards a neighbouring Si", "isotope": "17O", "quadrupole_coupling_size_MHz": 2.39, "highest_NQR_line_MHz": 0.703}}}, "ground_state": {"method": "r²SCAN+U", "program": "dft", "energy_above_hull_meV_per_atom": 6, "magnetic_order": "ferromagnetic", "kind_of_order_is_decided_in_this_method": false}, "notes_on_the_results": {"notes": ["In 10²¹ V/m², Vzz comes out as −11.6 (asymmetry 0.64) at Ce1 and −8.91 (asymmetry 0.91) at Ce2. That isn't given as a value, since the f shell may be partly filled, and this calculation can't be relied on for which of its orbitals are filled.", "By Löwdin's projections, O4's p orbital along the axis of Vzz holds 1.64 electrons, and the two across it 1.72 each on average; O5's p orbital along the axis of Vzz holds 1.59 electrons, and the two across it 1.80 each on average; O7's p orbital along the axis of Vzz holds 1.63 electrons, and the two across it 1.73 each on average. These counts move charge from anions to cations, so they compare only between sites with like neighbours, and to about 0.03 electron. In our tests such counts followed large changes of a gradient, but not always those of about 10%.", "Where the asymmetry is near 1, Vzz's sign and axis say little.", "The remaining notes are on the crystal's structure and ground state.", "The crystal lies 6 meV per atom above another structure of this formula, in space group P4_1.", "The magnetic order is undecided, since the lowest states are too close to rank with confidence.", "The electrons with a U may settle in several states, and this is the lowest that a search found in this cell."]}, "run_times": {"this_property": ["r²SCAN+U single point with electric field gradients (44 atoms, 60 k-points, spin-polarised): 2.0 min on 16 vCPUs (AMD EPYC).", "r²SCAN+U single point (44 atoms, 60 k-points, spin-polarised): 2.5 min on 16 vCPUs (AMD EPYC).", "Together these used 72 vCPU-minutes."]}}